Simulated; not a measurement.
{"property": "migration barrier of a dopant or an impurity", "host": "Al2O3", "host_structure": "θ-phase", "guest": "Mn", "defect": "interstitial Mn", "charge": 2, "unpaired_electrons": 5, "choice_of_charge": "A rough first look in r²SCAN tried the charges +3, +2, +1 and 0. This one was taken as the lowest of those over part of the gap. It needn't be the stable one at a given Fermi level.", "definition": "The highest point of the lowest path that was found on which the guest can travel without end in at least one direction, counted from the defect's lowest form (a form is a relaxed local minimum), at a fixed charge and spin. As for diffusion in equilibrium, the path needn't pass through that form, though a guest that starts there has to get out of it first. The guest may take a host atom's site while that atom stays beside it (within 3.3 Å for the lowest form, unless the path has a lower one, and about 4.7 Å on the way, or 0.3 Å more in the larger cell). It leaves out the energy to form the defect, and any trapping at others.", "method": "Plane-wave PAW DFT in our DFT code, on the host's r²SCAN lattice, with the supercell fixed and all atoms free. Forms were relaxed from many starts and joined by climbing-image elastic bands, in r²SCAN at 420 eV, in 100 sites with one mean-value k-point. The search then went on from its low forms and hops in 240 sites with the Γ point. In all it took 162 relaxations and 137 bands in r²SCAN. r²SCAN's barrier is from single points on the deciding structures, at 520 eV with one mean-value k-point. HSE06's adds to each of those the change from r²SCAN to HSE06 in the 100-site cell, where both relaxed the forms and the bands. HSE06 had no search of its own. The number of unpaired electrons was held, and a path on which it changes could be lower. A charged cell has a uniform background, and no correction, which would nearly cancel in a barrier. There is no zero-point, thermal, spin–orbit or added dispersion term.", "known_errors": "Against measured barriers of interstitials, r²SCAN missed 13 in covalent semiconductors, mostly silicon, by 0.11 eV on average (at worst 0.75 too low); 5 of H, Li and He in TiO₂, SnO₂ and In₂O₃ by 0.42 eV on average (at worst 1.15 too low); and 10 loosely measured ones, most in nitrides, by 0.43 eV on average (at worst 1.15 too low). HSE06 did about as well. None was of a halogen or in HfO₂, ZrO₂ or Al₂O₃, and a measured barrier can include trapping or be along a harder direction. The search can miss a lower form or path. A second one, with other random starts and twice the effort, moved 3 of 97 barriers by over 0.1 eV. VASP, on the same structures, came within 0.02 eV of 18 r²SCAN barriers of closed-shell defects in hosts with a gap, on average, and 0.11 at worst.", "migration_barrier_eV": {"r2SCAN": 0.87, "HSE06": 0.75}, "r2SCAN_barrier_is_for_travel": "along [0 1 0]", "directions": {"about": "These are r²SCAN's as relaxed, and those by extent count from form A. Directions and planes are in the conventional cell, and stand for their equivalents, which together may span more dimensions than one path does. All but the lowest had a lighter search, and so are upper bounds.", "r2SCAN_barriers_by_extent_of_travel_eV": {"along [0 1 0]": 0.87, "within the (2 0 -1) plane": 1.7, "in all three dimensions": 2.0}}, "path": {"about": "Structures and energies here are r²SCAN's as relaxed, before the final single points, and energies count from form A. A letter stands for all of a form's copies by symmetry, and a hop may be taken either way. Up to five of the lowest forms are listed, with those on the path. Other atoms than those named may lie well off their sites.", "forms": {"A": {"r2SCAN_energy_eV": 0.0, "is": "Mn between the sites. Nearest to the guest are 4 O at 1.87 to 2.04 Å."}, "B": {"r2SCAN_energy_eV": 0.16, "is": "Mn between the sites, with a displaced Al atom 2.6 Å from it. Nearest to the guest are 2 O at 1.84 to 1.89 Å and 2 O at 2.16 to 2.22 Å."}, "C": {"r2SCAN_energy_eV": 0.17, "is": "Mn 0.8 Å from a site of Al, with a displaced Al atom 2.5 Å from it. Nearest to the guest are 3 O at 1.89 to 2.00 Å and 1 O at 2.34 Å."}, "D": {"r2SCAN_energy_eV": 0.23, "is": "Mn between the sites, with a displaced Al atom 2.7 Å from it. Nearest to the guest are 4 O at 1.79 to 2.10 Å."}, "E": {"r2SCAN_energy_eV": 0.46, "is": "Mn 0.9 Å from a site of Al, with a displaced Al atom 2.5 Å from it. Nearest to the guest are 3 O at 1.87 to 1.98 Å and 1 O at 2.30 Å."}, "F": {"r2SCAN_energy_eV": 0.74, "is": "Mn between the sites. Nearest to the guest are 4 O at 2.00 to 2.06 Å and 2 O at 2.29 to 2.30 Å."}}, "hops": [{"hop": 1, "between": ["A", "F"], "largest_moves": "Mn by 1.6 Å and Al by 1.3 Å", "r2SCAN_energies_along_it_eV": [0.0, 0.09, 0.31, 0.87, 0.78, 0.74], "is_the_highest": true}], "a_sequence_of_hops_that_repeats": [1, 1], "at_the_highest_saddle": "Nearest to the guest are 5 O at 1.96 to 2.23 Å."}, "r2SCAN_as_relaxed_by_sites_in_the_supercell_eV": {"100": 0.95, "240": 0.87, "100, for the larger cell's form and saddle": 0.96}, "structures": {"about": "The cells are the host's r²SCAN ones. The atoms are those within 4.5 Å of the guest, in Å from it, as r²SCAN relaxed them. The saddle needn't lie beside the lowest form.", "space_group": "C2/m (12)", "conventional_cell_ang": [[11.807, 0.0, 0.0], [0.0, 2.909, 0.0], [-1.365, 0.0, 5.451]], "supercell_ang": [[2.729, 8.728, -10.903], [2.729, -8.728, -10.903], [-13.171, 0.0, 5.451]], "lowest_form": ["Mn 0.00 0.00 0.00", "O 1.21 0.00 -1.43", "O -0.12 0.00 1.88", "O -1.48 1.41 -0.07", "O -1.47 -1.42 -0.07", "Al -2.01 0.00 1.38", "Al 2.57 0.00 -0.28", "O 2.40 1.44 0.71", "O 2.40 -1.44 0.71", "Al -1.88 1.46 -1.82", "Al -1.88 -1.47 -1.82", "Al 1.40 2.86 0.46", "Al 1.40 -2.86 0.46", "Al 1.35 1.50 -2.54", "Al 1.35 -1.50 -2.54", "O 1.03 2.84 -1.28", "O 1.04 -2.85 -1.28", "O 0.07 2.86 1.68", "O 0.07 -2.87 1.68", "O -0.52 1.43 -3.01", "O -0.52 -1.43 -3.01", "Al -0.08 1.44 3.11", "Al -0.08 -1.44 3.11", "O -2.79 0.00 -2.09", "O -2.00 1.50 2.47", "O -2.00 -1.51 2.47", "Al -1.76 2.93 1.09", "Al -1.75 -2.94 1.09", "O -3.67 0.00 0.75", "O 3.23 1.37 -1.99", "O 3.23 -1.37 -1.99", "O 1.77 1.46 3.37", "O 1.76 -1.46 3.37", "O 1.48 0.00 -3.83", "O -0.42 0.00 4.27", "O 4.39 0.00 -0.10", "Al -0.39 0.00 -4.42"], "highest_saddle": ["Mn 0.00 0.00 0.00", "O -0.41 1.13 1.55", "O -1.90 -0.33 -0.37", "O 0.76 1.10 -1.60", "O 2.06 -0.20 0.43", "O -0.25 -1.72 1.40", "O 0.82 -1.74 -1.54", "Al 1.76 -1.86 -0.08", "Al 2.20 1.29 -0.59", "Al -2.20 1.19 0.93", "Al -0.43 -0.32 2.82", "Al -2.09 -1.84 0.84", "Al 1.02 -0.34 -2.82", "Al -2.24 -0.34 -2.12", "O -1.81 2.55 -0.32", "O -2.31 -0.36 2.16", "O 2.09 2.63 0.49", "O -0.85 -0.34 -3.28", "O 1.43 -0.33 3.09", "O -1.77 -3.25 -0.34", "O 2.91 -0.26 -2.30", "Al -0.42 2.55 2.80", "Al 0.93 2.59 -2.76", "Al -2.18 2.57 -2.04", "Al 3.88 -0.33 0.94", "O 2.05 -3.40 0.55", "O -3.12 1.13 -2.37", "Al 1.02 3.98 0.20", "O -2.30 2.62 2.18", "O -3.97 1.13 0.49", "O -0.75 1.12 3.98", "O 4.05 1.13 -0.35", "O 3.83 -1.82 -0.33", "O -0.88 2.54 -3.29", "Al -0.39 -3.22 2.76", "O -0.27 4.01 1.43", "Al 2.35 1.13 3.39", "O 1.43 2.58 3.10", "O 0.68 3.97 -1.54", "O -3.11 -1.82 -2.36", "O 2.86 2.44 -2.18", "O -3.92 -1.81 0.48", "Al 0.98 -3.28 -2.70", "O 1.14 1.12 -4.06", "O -0.73 -1.79 3.93", "Al -2.16 -3.25 -2.04", "O 3.71 1.13 2.18", "O -2.24 -3.25 2.16"]}, "warnings_in_any_run_including_those_set_aside": {"cutoff_below_recommended": "The cutoff of 420 eV is below the recommended 500 eV.", "changed_orbitals": "An atom's p, d or f electrons moved to other orbitals or atoms between two SCF runs.", "changed_spin": "The magnetic moment of an atom or the cell changed by 0.3 Bohr magnetons between two SCF runs.", "neb_end_point": "The first end point is at least 0.026 eV higher than another geometry on the same side of the energy maximum, so the barrier from this end point is underestimated."}, "run_times": ["a first look at one charge, with several r²SCAN relaxations side by side, in our DFT code (101 atoms): 578 s on 16 vCPUs (AMD EPYC).", "a stretch of the search, which is many r²SCAN relaxations and elastic bands, in our DFT code, 4 runs (101 to 241 atoms): 110 to 6,381 s each on 16 vCPUs (AMD EPYC).", "r²SCAN single point, in our DFT code, 2 runs (101 atoms): 18 to 25 s each on 16 vCPUs (AMD EPYC).", "r²SCAN single point, at the higher cutoff and on the finer mesh, in our DFT code, 6 runs (241 atoms): 56 to 67 s each on 16 vCPUs (AMD EPYC).", "relaxations in r²SCAN and then in HSE06, in our DFT code, 3 runs (101 atoms): 119 to 141 s each on 16 vCPUs (AMD EPYC).", "elastic bands in r²SCAN and then in HSE06, with their ends' relaxations, in our DFT code, 3 runs (101 atoms): 501 to 569 s each on 16 vCPUs (AMD EPYC).", "HSE06 single point, in our DFT code (101 atoms): 72 s on 16 vCPUs (AMD EPYC)."]}